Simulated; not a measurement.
{"formula": "LaCuAu", "space_group": "P-6m2", "property": "plasma frequency and Fermi velocity", "method": {"name": "r²SCAN", "program": "The DFT code and BoltzTraP2 26.3.1", "known_error": "In our tests on 28 metals, its plasma frequencies missed the measured ones by 13% in the median and were mostly too high, most of all in the magnets Fe and FeSn, at 1.7 and 2.6 times the measured."}, "notes": ["BoltzTraP2 interpolated the bands from 243 irreducible k-points. The sums over the Fermi surface are at 300 K, without spin–orbit coupling. The plasma frequency is Drude's, unscreened. All electrons are taken to have one mean free path λ, which isn't calculated. Correlations that make electrons heavier are left out."], "structure": {"cell": {"a": 4.496, "c": 3.87}, "sites": [["La", "1a", 0, 0, 0], ["Cu", "1d", "1/3", "2/3", 0.5], ["Au", "1f", "2/3", "1/3", 0.5]], "relaxed_in": "r²SCAN", "starting_structure": "a calculated one from the Open Quantum Materials Database"}, "values": {"plasma_frequency_eV": 5.0, "rms_fermi_velocity_1e5_m_per_s": 6.03, "resistivity_times_mean_free_path_1e-16_ohm_m2": 12.5, "lowest_plasma_frequency_eV": 4.2, "highest_plasma_frequency_eV": 5.35, "resistivity_times_mean_free_path_along_best_axis_1e-16_ohm_m2": 11.1, "resistivity_times_mean_free_path_along_worst_axis_1e-16_ohm_m2": 16.6}, "ground_state": {"method": "r²SCAN", "program": "dft", "energy_above_hull_meV_per_atom": 5, "magnetic_order": "none"}, "notes_on_the_results": {"notes": ["The plasma frequency is 5.35 eV in the ab plane and 4.20 along c, with a root mean square of 5.00. On their own k-mesh, these sums have 0.59 states per eV and atom at the Fermi level.", "The resistivity times λ is 11.1 × 10⁻¹⁶ Ω m² in the ab plane and 16.6 along c, with a harmonic mean of 12.5.", "The remaining notes are on the crystal's structure and ground state.", "The crystal's relaxation began in space group Imm2 with 6 atoms in the primitive cell, and ended within 0.03 Å of the higher symmetry of space group P-6m2."]}, "run_times": {"this_property": ["r²SCAN single point with band energies, 3 runs (3 atoms, 810 k-points): from 12 s (bands at 112 k-points) to 13 s (bands at 320 k-points) on 4 vCPUs (AMD EPYC), summing to 38 s.", "BoltzTraP2, band interpolation and Boltzmann transport, 2 runs (3 atoms, 3 bands): 10 s (112 irreducible k-points) and 11 s (243 irreducible k-points) on 4 vCPUs (AMD EPYC).", "Together these used 3.9 vCPU-minutes."]}}